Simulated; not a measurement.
{"formula": "Zr4Al3C6", "space_group": "P6_3/mmc", "property": "relaxed structure and formation energy", "method": {"name": "r²SCAN", "program": "dft", "known_error": "On alloys and other crystals with few anions or none in our tests, it missed measured formation enthalpies by 0.05 eV per atom and volumes by 1.5% on average. Its competing phases and elements may have used any of our builds. Put on one zero, their energies agreed within 0.13 meV per atom in nine of ten, but about one magnetic run in fifty ended in another state."}, "notes": ["A learned potential took the relaxation's first steps, and DFT finished it. No distortion of lower symmetry was looked for, except any that an order of spins or orbitals brings, so the crystal may be unstable against one.", "The hull is built from a list of measured and predicted phases of these elements, in the same method. Most of those were relaxed by a learned potential and then loosely by DFT, which in a few left the potential's cell as it was.", "In our tests the cohesive energies of 22 transition metals missed by 0.4 eV per atom on average, and a compound carries its elements' errors in proportion.", "The states at the Fermi level are averaged over about 0.1 eV.", "A label such as Zr1 counts that element's sites, in the structure's order.", "The formation energy is relative to ω-Zr (lower in r²SCAN than its usual form), fcc Al and graphite.", "Our list of phases has no other structure of this formula, so none was compared.", "The relaxed crystal is itself among the listed phases, one from the Materials Project."], "structure": {"cell": {"a": 3.348, "c": 33.048}, "sites": [["Zr", "4e", 0, 0, 0.1206], ["Zr", "4f", "1/3", "2/3", 0.0401], ["Al", "2c", "1/3", "2/3", 0.25], ["Al", "4f", "1/3", "2/3", 0.6893], ["C", "2a", 0, 0, 0], ["C", "2d", "1/3", "2/3", 0.75], ["C", "4f", "1/3", "2/3", 0.1684], ["C", "4f", "1/3", "2/3", 0.5832]], "relaxed_in": "r²SCAN", "before_relaxation": {"source": "a calculated one from the Materials Project", "space_group": "P6_3/mmc", "cell": {"a": 3.347, "c": 33.037}, "sites": [["Zr", "4e", 0, 0, 0.1208], ["Zr", "4f", "1/3", "2/3", 0.0401], ["Al", "2c", "1/3", "2/3", 0.25], ["Al", "4f", "1/3", "2/3", 0.6893], ["C", "2a", 0, 0, 0], ["C", "2d", "1/3", "2/3", 0.75], ["C", "4f", "1/3", "2/3", 0.1685], ["C", "4f", "1/3", "2/3", 0.5832]]}}, "values": {"formation_energy_eV_per_atom": -0.738, "energy_above_hull_meV_per_atom": 0, "cohesive_energy_eV_per_atom": 6.83, "band_gap_eV": 0.0, "states_at_fermi_level_per_eV_per_atom": 0.07, "unenhanced_sommerfeld_coefficient_mJ_per_K2_per_mol_of_atoms": 0.17, "density_g_per_cm3": 5.36, "volume_Å3_per_atom": 12.34, "magnetic_order": "none", "dimensions_of_bonding": 3, "is_polar": false, "nearest_neighbours_Å": {"Al–C": 1.93, "Zr–C": 2.29}, "neighbours": {"Zr1": "6 C (3 at 2.29 and 3 at 2.50 Å), 3 Al at 2.98 Å and 9 Zr (3 at 3.29 and 6 at 3.35 Å) [ZrC₆ octahedron, angles 84 to 94°]", "Zr2": "6 C (3 at 2.34 and 3 at 2.40 Å) and 12 Zr (3 at 3.28, 3 at 3.29 and 6 at 3.35 Å) [ZrC₆ octahedron]", "Al1": "5 C (3 at 1.93 and 2 at 2.70 Å) [AlC₃ trigonal plane]", "Al2": "4 C (1 at 2.01 and 3 at 2.05 Å), 3 Al at 2.79 Å and 3 Zr at 2.98 Å [AlC₄ tetrahedron]", "C1 and C4": "6 Zr at 2.29 to 2.40 Å", "C2": "5 Al (3 at 1.93 and 2 at 2.01 Å)", "C3": "4 Al (3 at 2.05 and 1 at 2.70 Å) and 3 Zr at 2.50 Å"}, "lowest_mixture_of_other_formulas": [{"formula": "Zr3Al3C5", "space_group": "P6_3/mmc", "share_of_atoms": 0.846, "formation_energy_eV_per_atom": -0.689, "structure_is_from": "the Materials Project"}, {"formula": "ZrC", "space_group": "Fm-3m", "share_of_atoms": 0.154, "formation_energy_eV_per_atom": -1.003, "structure_is_from": "the Materials Project"}], "energy_above_that_mixture_meV_per_atom": -1}, "notes_on_the_results": {"notes": ["Through its 6 C, Zr1 shares edges with 9 Zr and 3 Al, and corners with 3 Zr (Zr–C–Zr 176°) and 6 Al. Through its 6 C, Zr2 shares edges with 12 Zr, and corners with 6 Zr (Zr–C–Zr 176 to 180°). Through its 5 C, Al1 shares edges with 6 Al, and corners with 6 Zr and 6 Al (Al–C–Al 120°). Through its 4 C, Al2 shares edges with 3 Zr and 3 Al, and corners with 3 Zr and 7 Al (Al–C–Al 109 to 180°).", "No lower state came from starting with parallel spins."]}, "run_times": {"relaxation_and_ground_state": ["The learned potential PET-MAD, first guess at the structure, which DFT may not use (26 atoms): 15 s on 4 vCPUs (Intel Xeon).", "r²SCAN single point, 5 runs (26 atoms): from 9 s (49 k-points, spin-polarised) to 28 s (450 k-points) on 4 vCPUs (AMD EPYC), summing to 95 s.", "r²SCAN relaxation (26 atoms, 242 k-points, 5 steps): 33 s on 4 vCPUs (Intel Xeon 6975P-C).", "r²SCAN single point with band energies (26 atoms, 288 k-points, bands at 92 k-points): 37 s on 4 vCPUs (Intel Xeon 6975P-C).", "Together these used 12 vCPU-minutes."]}}